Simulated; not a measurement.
{"material": "amorphous Hf₂Si₂O₅N₂", "defect": "Y in place of Hf", "method": "These results are calculated by density functional theory, in the hybrid HSE06 unless a key names another functional. The film is modelled by 6 periodic cells, with no surface, which were chosen from 12 for a low energy, a wide gap and few dangling bonds. First the learned potential PET-MAD-S 1.6 quenched them from the melt at about 70 K/ps, with springs to keep hot anions from pairing. r²SCAN then aged each by keeping whichever of over 100 local disturbances lowered it, and r²SCAN+rVV10 relaxed it to zero stress. Plain r²SCAN then relaxed its atoms once more. Each site is a random Hf atom of a cell. The film only relaxes about the defect, and isn't melted or annealed with it, so an impurity that was there during growth may be bonded otherwise. Our plane-wave PAW DFT code relaxed each charge at fixed volume and spin, first in r²SCAN (500 eV) from distorted starts and from the neighbouring charges' structures, and then in HSE06 (450 eV) from the best of those, at Γ. Spin–orbit coupling and zero-point motion are left out. Charged cells have Kumagai and Oba's correction, and vertical levels that of Gake et al., both in our own code, with the film's dielectric constants from perturbation theory in r²SCAN, at Γ in one to three of its cells.", "known_error": "In our tests, mostly on vacancies, H and main-group guests in oxides and nitrides, a site's thermodynamic level in HSE06 moved by 0.05 eV in VASP at the same structures (root mean square), by 0.2 in a cell four times as large, and by 0.2 with 60% more starts, which moved a mean of six sites by 0.1. Most hardly moved, and a few by 1 eV or more. Those starts moved HSE06's vertical levels by 0.4 eV, and formation energies in both HSE06 and r²SCAN by 0.2, apart from two sites in Si₃N₄. Where we compared them, HSE06's gaps of such cells lay from about 1.5 eV under measured ones (SiO₂ and AlN) to about 1 over (Nb₂O₅), so whether a level near an edge is in a real film's gap isn't settled.", "check_against_measurements": "We found no measured level of an identified defect in an amorphous nitride. In HSE06, eleven vertical levels in amorphous oxides were 0.9 eV from measured absorption, photoemission and detrapping energies (root mean square), which misses our bar of 0.6, though an absorption also has the attraction that these leave out. The error in a change was 1.2 eV, against 2.1 for predicting none. HSE06's thermodynamic levels in two silicate glasses failed against redox potentials in melts: under 80% of pairs were in order, and changes were worse than predicting none. A melt compensates each charge and these cells don't, and the errors follow the defect's charge, by about 1 eV for each unit.", "definitions": "A level is the Fermi level at which two relaxed charges are equal in energy, whatever barrier lies between them. A vertical level keeps the atoms of its first charge, and has no attraction between electron and hole. Each method's edges are its own highest filled and lowest empty levels of the same cell with nothing added. They can be tail states, and they and the film's own traps can lie on the miscoordinated atoms that a fast quench leaves. U is the level at which a charge gains an electron less that at which it loses one. It is given only at sites where every carrier is on or beside the defect, and the spin on the Y changes in both steps with no bond between anions made or broken, so its mean needn't be the difference of the mean levels. A carrier counts as spread if under about half of it lies in a sphere of 15 atoms' volume. So small a cell can't hold a shallow, hydrogen-like state. A state with no unpaired electron is spin-restricted. Each method has its own state of each charge, which is the lowest that it found, except that one with a spread carrier has to be 0.7 eV lower to count, and one with a carrier trapped elsewhere 0.5 eV. Charges that weren't tried can be lower, as the film itself can trap further carriers. A bond is any contact within 0.45 Å of the covalent radii's sum that no third atom bridges at over 80°. Formation energies have the Fermi level at the method's own valence edge, and exchange atoms with hcp Y and hcp Hf. They leave out what the glass itself gained, where undoing the defect shows a gain. If the Y held all the change, its formal valence would be the charge plus 4. An atom's spin or share is that in its Voronoi cell.", "charges_tried": ["0", "−1"], "site": "4 of 6", "place_angstrom": [8.33, 6.34, 6.22], "bonds_of_the_Hf_that_was_there_in_r2scan": "O at 1.96, O at 1.99, N at 2.10, O at 2.16, O at 2.25, O at 2.42 Å", "the_host_cells_atoms_by_number_of_bonds_in_r2scan": {"Hf": {"5": 7, "6": 10, "7": 2, "9": 1}, "N": {"3": 12, "4": 8}, "O": {"2": 21, "3": 29}, "Si": {"4": 19, "5": 1}}, "structure_before_relaxing_made_from_the_r2scan_host": {"lattice_angstrom": [[10.876, -0.064, -0.208], [-0.064, 11.077, -0.252], [-0.207, -0.256, 11.695]], "positions_angstrom": {"Hf1": [4.78, 10.76, 4.33], "Hf2": [4.6, 4.97, 7.13], "Hf3": [5.16, 3.08, 9.85], "Hf4": [0.09, 10.51, 6.63], "Hf5": [8.18, 7.62, 2.85], "Hf6": [7.34, 10.61, 2.22], "Hf7": [6.65, -0.38, 10.93], "Hf8": [1.3, 1.28, 0.93], "Hf9": [2.22, 3.99, 10.44], "Hf10": [4.92, 8.63, 1.07], "Hf11": [3.78, 6.69, 9.64], "Hf12": [10.32, 2.46, 8.62], "Hf13": [0.69, 7.73, 10.58], "Hf14": [10.52, 0.1, 3.29], "Hf15": [7.01, 2.77, 0.82], "Hf16": [1.5, 6.82, 6.31], "Hf17": [8.03, 11.08, 7.68], "Hf18": [4.77, 5.28, 1.6], "Hf19": [4.99, 7.99, 6.64], "N20": [1.23, 8.74, 6.93], "N21": [5.94, 4.15, 11.49], "N22": [5.22, 6.91, -0.14], "N23": [10.38, 5.94, 6.03], "N24": [1.42, 2.44, 9.31], "N25": [2.34, 0.2, 10.92], "N26": [2.92, 3.88, 3.04], "N27": [2.6, 6.42, 4.58], "N28": [2.5, 8.68, 9.62], "N29": [9.64, 3.83, 10.02], "N30": [3.97, 4.68, 9.17], "N31": [8.99, 10.16, 6.06], "N32": [3.35, 6.75, 7.4], "N33": [7.63, 6.15, 10.36], "N34": [4.21, 8.77, 4.86], "N35": [0.73, 7.76, 0.91], "N36": [2.93, 9.2, 0.6], "N37": [7.1, 5.98, 1.68], "N38": [9.95, 5.52, 0.33], "N39": [0.99, 3.45, 0.55], "O40": [4.41, 1.54, 3.95], "O41": [8.0, 5.79, 4.16], "O42": [3.06, 1.56, 1.74], "O43": [8.05, 7.36, 7.91], "O44": [10.43, 0.84, 11.08], "O45": [8.97, 2.98, 0.71], "O46": [1.92, 6.05, 10.22], "O47": [5.91, 6.26, 6.28], "O48": [10.16, 6.56, 9.58], "O49": [6.83, 10.48, 4.31], "O50": [2.95, 5.06, 0.72], "O51": [0.26, 1.72, 2.59], "O52": [1.83, -0.13, 8.32], "O53": [3.73, 4.13, 5.65], "O54": [3.91, 1.2, 8.81], "O55": [4.19, 7.27, 2.45], "O56": [6.6, 0.81, 1.16], "O57": [8.64, 1.17, 3.49], "O58": [5.48, 5.11, 3.51], "O59": [5.2, 10.19, 2.43], "O60": [0.64, 0.15, 5.17], "O61": [4.99, 0.52, 6.43], "O62": [2.11, 8.69, 3.16], "O63": [3.95, 9.69, 7.68], "O64": [9.67, 3.47, 4.57], "O65": [7.55, 3.47, 2.97], "O66": [4.72, 9.78, 11.01], "O67": [9.97, 7.06, 2.67], "O68": [0.77, 10.41, 1.72], "O69": [10.16, 0.51, 8.09], "O70": [6.14, -0.03, 8.81], "O71": [5.58, 7.3, 8.75], "O72": [7.81, 8.03, 4.84], "O73": [7.32, 2.53, 5.41], "O74": [7.0, 8.71, 1.55], "O75": [5.14, 3.16, 1.84], "O76": [10.6, 3.35, 6.96], "O77": [6.58, 9.43, 6.66], "O78": [10.43, 9.32, 10.37], "O79": [1.26, 4.31, 5.27], "O80": [3.6, 2.69, 10.92], "O81": [8.03, 4.54, 6.93], "O82": [9.02, 9.62, 2.91], "O83": [6.49, 1.7, 10.66], "O84": [7.12, 8.82, 10.09], "O85": [5.87, 3.34, 7.69], "O86": [8.47, -0.17, 9.84], "O87": [0.91, 5.44, 2.44], "O88": [8.6, 10.68, 0.28], "O89": [8.11, 2.01, 7.83], "Si90": [10.18, 3.81, 0.02], "Si91": [-0.07, 6.49, 1.67], "Si92": [9.51, 10.56, 10.77], "Si93": [2.67, 4.69, 4.55], "Si94": [1.86, 4.35, 1.74], "Si95": [8.36, 2.63, 4.15], "Si96": [4.78, 0.11, 7.95], "Si97": [7.03, 5.05, 3.13], "Si98": [7.62, 9.53, 5.4], "Si99": [3.04, 9.82, 10.88], "Si100": [2.33, 9.36, 8.07], "Si101": [9.25, 5.5, 10.38], "Si102": [1.62, 9.0, 1.64], "Si103": [3.32, 7.76, 3.81], "Si104": [7.16, 7.45, 9.27], "Si105": [10.62, 4.28, 5.64], "Si106": [7.31, 3.11, 6.94], "Si107": [6.72, 6.01, -0.08], "Si108": [2.34, 1.04, 9.47], "Si109": [3.94, 2.45, 2.72], "Y110": [8.33, 6.34, 6.22]}}, "gap_in_hse06_ev": 4.31, "gap_in_r2scan_ev": 3.32, "levels": [{"charges": "0/−1", "above_valence_edge_in_hse06_ev": 0.94, "below_conduction_edge_in_hse06_ev": 3.37, "above_valence_edge_in_r2scan_ev": 0.3, "notes_on_hse06": ["Here the spin changes on the atoms beside the Y, and hardly on the Y itself."]}], "vertical_levels": [{"from_charge": "0", "to_charge": "−1", "above_valence_edge_in_hse06_ev": 2.16, "below_conduction_edge_in_hse06_ev": 2.15}], "states_in_hse06": [{"charge": "0", "unpaired_electrons": 1, "carriers": "on or beside the defect", "lowest_of_the_charges_tried_at_fermi_levels": "below 0.94 eV", "formation_energy_in_r2scan_ev": 1.32, "bonds_of_the_added_Y": "O at 2.10, O at 2.14, O at 2.30, O at 2.36, O at 2.41, N at 2.49 Å", "atoms_with_most_spin": [{"atom": "N23", "spin": 0.88, "from_the_added_atom_angstrom": 2.5, "bonds": "Si at 1.76, Hf at 2.19, Y at 2.49 Å"}], "other_minima": [{"uncorrected_energy_over_this_in_hse06_ev": -0.2, "unpaired_electrons": 1, "carriers": "some trapped elsewhere in the film"}, {"uncorrected_energy_over_this_in_hse06_ev": 1.0, "unpaired_electrons": 1}], "unpaired_electrons_tried_in_either_method": [1], "starts": {"HSE06": 4, "r²SCAN": 10}, "largest_force_ev_per_angstrom": 0.025, "relaxed_positions_of_atoms_that_moved_over_0.15_angstrom": {"Hf16": [1.69, 6.88, 6.38], "N23": [10.66, 5.74, 6.07], "N26": [3.02, 3.96, 2.97], "O43": [8.04, 7.61, 8.03], "O72": [7.63, 8.09, 4.7], "O76": [10.77, 3.21, 6.93], "O79": [1.21, 4.05, 4.91], "O81": [8.16, 4.44, 7.06], "O84": [7.06, 8.8, 10.3], "Si105": [10.74, 4.05, 5.57]}}, {"charge": "−1", "unpaired_electrons": 0, "lowest_of_the_charges_tried_at_fermi_levels": "above 0.94 eV", "formation_energy_in_r2scan_ev": 1.62, "correction_included_in_hse06_ev": 0.23, "bonds_of_the_added_Y": "O at 2.10, O at 2.16, O at 2.33, N at 2.35, O at 2.45, O at 2.54 Å", "other_minima": [{"uncorrected_energy_over_this_in_hse06_ev": 0.25, "unpaired_electrons": 0}], "unpaired_electrons_tried_in_either_method": [0], "starts": {"HSE06": 2, "r²SCAN": 8}, "largest_force_ev_per_angstrom": 0.034, "relaxed_positions_of_atoms_that_moved_over_0.15_angstrom": {"N23": [10.71, 5.8, 6.06], "N26": [3.03, 3.95, 2.95], "O43": [8.06, 7.62, 8.03], "O72": [7.69, 8.09, 4.74], "O76": [10.74, 3.16, 6.83], "O79": [1.26, 4.0, 4.94], "O81": [8.16, 4.46, 7.13], "O84": [7.05, 8.8, 10.29], "Si105": [10.77, 4.17, 5.57]}}]}